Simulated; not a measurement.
{"formula": "Na3Ag3CdCl8", "space_group": "R-3m", "property": "spin–orbit splittings at the band edges", "method": {"name": "r²SCAN with spin–orbit coupling", "program": "dft", "known_error": "In our tests on 11 semiconductors with no atom heavier than tellurium, r²SCAN's split-off energies were typically 5% under the measured ones (in Carrier and Wei, arXiv:cond-mat/0403409), while its gaps are usually too narrow, and its spin splittings have had only one test against measurement (Sakano et al., arXiv:1205.3005)."}, "notes": ["The bands, and so the gap, were made self-consistent with spin–orbit coupling, with no atom moved.", "The crystal has an inversion, which with time reversal keeps every level twofold, so no band's spins are split.", "The remaining notes are on the crystal's structure and ground state.", "r²SCAN puts Cu's and Ag's filled d levels too high, so such a compound's gap is typically 1 to 2 eV too narrow, and can close."], "values": {"r²SCAN_gap_without_the_coupling_eV": 3.17, "r²SCAN_gap_with_the_coupling_eV": 3.13, "valence_top_at": "Γ", "conduction_bottom_at": "Γ", "valence_spin_splitting_meV": 0, "valence_spin_splitting_coefficient_α_eV_Å": 0, "conduction_spin_splitting_meV": 0, "conduction_spin_splitting_coefficient_α_eV_Å": 0}, "structure": {"cell": {"a": 7.945, "c": 19.057}, "sites": [["Na", "9d", 0.5, 0, 0.5], ["Ag", "9e", 0.5, 0, 0], ["Cd", "3b", 0, 0, 0.5], ["Cl", "6c", 0, 0, 0.25], ["Cl", "18h", 0.1572, 0.8428, 0.58]], "relaxed_in": "r²SCAN", "starting_structure": "a calculated one from the Alexandria database"}, "ground_state": {"method": "r²SCAN", "program": "dft", "energy_above_hull_meV_per_atom": 6, "magnetic_order": "none"}, "notes_on_the_results": {"notes": ["Without the coupling, neither edge is a threefold level that lies clear of the other bands, so no split-off energy is given.", "The remaining notes are on the crystal's structure and ground state.", "The crystal's relaxation began in space group C2/m with 15 atoms in the primitive cell, and ended within 0.03 Å of the higher symmetry of space group R-3m."]}, "run_times": {"this_property": ["r²SCAN+SOC single point with band energies (15 atoms, 3×3×3 k-mesh, with a search for the band edges over many further k-points): 21 s on 16 vCPUs (Intel Xeon)."]}}